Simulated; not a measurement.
{"material": "amorphous Ge₄₉Te₅₁", "nominal_atomic_percent": {"Ge": 49.0, "Te": 51.0}, "how_its_cells_were_made": "A learned potential (a NEP) cooled 6 melts of about 100 atoms (starting temperature 1200 K) at 0.7 to 2.1 K/ps, under 0.3 GPa, and another, PET-MAD, annealed them. VASP, in r²SCAN+rVV10 without spin, then relaxed each glass's atoms and volume at 0 K. The melts were cooled under a load, which was chosen to bring six trial glasses near their measured densities. So fast a quench leaves more disorder than a real glass has, and the composition may really crystallise or unmix.", "remarks": ["Some of these results are doubtful; see the notes after them."], "cell": "Number 2 of 5. One cell's values scatter about the glass's.", "atoms_in_the_cell": {"Ge": 49, "Te": 51}, "structure": {"method": "A learned potential's quench, last relaxed in r²SCAN+rVV10 by our DFT code.", "cubic_cell_side_angstrom": 14.528, "positions_angstrom": {"Ge": [[3.12, 10.42, 12.84], [9.7, 3.29, 6.13], [10.08, 6.27, 10.67], [13.63, 8.93, 3.72], [4.35, 0.91, 1.8], [4.92, 9.03, 9.85], [13.19, 13.14, 10.74], [6.41, 2.54, 11.16], [6.84, 13.44, 4.1], [13.55, 1.69, 8.02], [2.51, 3.96, 6.4], [8.51, 8.26, 4.54], [13.81, 2.58, 5.48], [8.86, 13.48, 10.89], [7.37, 6.04, 1.29], [1.88, 10.55, 9.14], [12.28, 6.49, 7.47], [7.0, 9.8, 11.83], [10.29, 0.07, 3.49], [9.99, 1.23, 10.16], [13.3, 0.88, 1.83], [10.73, 11.37, 5.06], [2.46, 7.72, 2.92], [5.71, 6.06, 6.66], [13.31, 8.73, 10.41], [7.31, 0.62, 7.12], [12.98, 12.35, 8.39], [12.76, 5.21, 11.43], [5.65, 13.23, 13.39], [14.03, 11.21, 2.58], [10.43, 5.57, 3.05], [10.0, 4.48, 13.26], [4.6, 13.32, 3.08], [4.87, 6.87, 2.27], [5.15, 2.01, 13.31], [3.98, 12.43, 7.01], [6.76, 10.02, 1.4], [2.44, 13.04, 9.5], [7.96, 6.03, 13.34], [3.81, 3.32, 2.05], [1.36, 2.75, 8.45], [12.16, 12.62, 14.49], [1.32, 3.46, 1.95], [7.82, 6.07, 9.49], [10.6, 12.27, 7.47], [0.99, 5.63, 3.1], [0.13, 7.41, 0.01], [0.44, 4.32, 12.51], [4.57, 3.49, 9.44]], "Te": [[11.81, 10.45, 1.3], [6.71, 12.47, 6.52], [2.93, 0.74, 14.1], [5.81, 8.9, 3.78], [6.54, 0.06, 10.04], [7.0, 3.98, 8.0], [2.14, 8.64, 11.0], [10.88, 8.24, 9.08], [6.71, 0.73, 0.58], [8.78, 11.95, 3.1], [7.4, 1.42, 4.3], [6.06, 5.87, 11.45], [8.42, 5.47, 4.86], [11.22, 4.12, 8.22], [7.13, 8.06, 7.91], [2.81, 12.32, 4.57], [12.57, 13.14, 4.39], [10.78, 0.25, 0.69], [3.61, 1.36, 7.99], [4.68, 11.67, 10.83], [11.52, 8.82, 5.35], [8.98, 11.34, 9.33], [8.76, 2.21, 12.52], [9.18, 8.21, 12.52], [1.29, 8.57, 5.15], [5.34, 8.74, 13.77], [0.05, 13.42, 0.49], [12.55, 7.43, 12.99], [1.45, 9.46, 1.0], [4.48, 4.86, 4.11], [11.59, 11.68, 12.13], [5.08, 4.32, 14.53], [11.56, 2.73, 4.04], [1.0, 12.79, 11.76], [0.09, 5.15, 5.56], [13.27, 6.62, 2.15], [14.09, 10.02, 7.9], [9.29, 7.92, 1.91], [0.33, 13.87, 7.44], [9.1, 3.92, 1.32], [10.08, 0.3, 7.23], [2.1, 5.87, 13.87], [12.55, 1.15, 11.04], [3.43, 5.78, 8.19], [8.12, 12.02, 13.18], [1.13, 1.56, 3.78], [3.76, 9.68, 7.41], [14.26, 6.34, 9.38], [1.98, 2.7, 11.06], [4.62, 11.75, 1.01], [13.88, 3.09, 0.19]]}}, "density": {"method": "The volume that VASP's r²SCAN+rVV10 gave after the learned potential's quench.", "known_error": "It was about 4% under the measured density in 32 chalcogenide glasses and films.", "g_per_cm3": 5.45}, "thermal_conductivity": {"method": "Calculated by the harmonic theory of Allen and Feldman, in r²SCAN+rVV10 without spin, by our plane-wave PAW DFT code. That relaxed the cell's atoms again at its volume, to 0.003 eV/Å, and found its force constants by perturbation theory, at 300 eV and Γ. They were interpolated to 4×4×4 wavevectors. The long-ranged forces of the Born charges are left out in this cell, where the filled and empty levels at that k-point, which may be a defect's, lie within 0.5 eV, and the levels there are smeared by 0.05 eV. A mode's diffusivity sums its couplings to the others by the heat flux, and we gave that sum's delta function a Gaussian's standard deviation of 0.31 meV, which is four spacings of the lower half of the modes. The modes have Bose–Einstein statistics, and the structure is frozen at every temperature. Anharmonicity, the long free paths of sound waves, any electrons' heat and a film's interfaces are left out.", "known_error": "It usually reads low, and it failed its check on changes. For about 35 chalcogenide glasses and films at room temperature, it gave a median of about 0.75 of the measured value, and 0.6 to 1.15 for eight in ten. Most bulk selenides read about 0.7, as did Ge₂Sb₂Te₅, the best-measured film, while one laboratory's films and two Te-rich glasses mostly read high. It followed the changes among bulk Ge–Ga–Se glasses, but among like tellurides it did worse than assuming none. Other temperatures are unchecked, and many such glasses soften or crystallise below 600 K.", "at_300_k_w_per_m_k": 0.172, "along_x_y_and_z_at_300_k_w_per_m_k": [0.17, 0.159, 0.186], "by_temperature_w_per_m_k": {"100 K": 0.159, "150 K": 0.167, "200 K": 0.169, "250 K": 0.171, "300 K": 0.172, "400 K": 0.172, "500 K": 0.173, "600 K": 0.173}}, "notes_on_the_results": {"remarks": ["2 of the 6 melts showed Bragg peaks at first, and ended amorphous only when cooled again, faster.", "1 of the 6 melts ended with crystallites or stacked layers, and is left out."]}, "run_times": ["r²SCAN+rVV10 relaxation, perturbation theory and Allen–Feldman sums in our DFT code (100 atoms): 1,013 s on 16 vCPUs (AMD EPYC)."]}